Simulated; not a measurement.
{"formula": "Fr2CoCrS4", "space_group": "Fddd", "property": "refractive index and optical absorption", "method": {"name": "r²SCAN+rVV10 by independent particles, moved to HSE06's gap, without excitons, local fields, phonons or spin–orbit coupling", "program": "dft", "known_error": "We have no test on magnets, and in our tests on 54 other crystals with direct gaps over 1.2 eV, it missed the refractive index measured below the gap by 3% on average."}, "notes": ["HSE06 can open a false gap in a magnetic chalcogenide, pnictide or intermetallic compound of V, Cr, Fe, Co or Ni that is really a metal, or make a real gap far too wide: in one of our tests three times the measured one.", "The onsets share the error of HSE06's gap. In our tests on 44 magnetic insulators of 3d metals, HSE06 missed the measured gap, mostly an edge of absorption, by 0.7 eV on average, and was usually too wide.", "Coordinates of k are in the reciprocal axes of the conventional cell.", "The remaining notes are on the crystal's structure and ground state.", "Nearly all the compounds of Fr from which the hull is built are copies of like elements' compounds, so a missing competing phase is likelier than usual.", "r²SCAN's large moments can open a gap in a chalcogenide or pnictide of Fe, Co or Ni that is really a metal, as FeSe is, though a real gap may also be over twice as wide.", "r²SCAN+rVV10 can choose the wrong magnetic order, or give one to a crystal that really has none."], "caution": "Some of these results are doubtful; see the notes after them.", "values": {"refractive_index_at_long_wavelengths": 2.34, "electronic_permittivity": 5.59, "refractive_index_at_589_nm": 2.18, "refractive_index_at_589_nm_by_polarisation": {"along a": 2.36, "along b": 2.03, "along c": 2.15}, "birefringence_at_long_wavelengths": 0.686, "birefringence_at_589_nm": 0.332, "abbe_number": null, "onset_of_direct_absorption_at_1_per_μm_eV": 1.76, "onset_above_band_gap_eV": 0.52, "onset_of_direct_absorption_at_10_per_μm_eV": 1.78, "direct_absorption_at_589_nm_per_μm": 14, "efficiency_of_an_ideal_solar_cell_0.5_μm_thick_by_direct_absorption_percent": 17.7}, "structure": {"origin_choice": 2, "cell": {"a": 5.412, "b": 14.057, "c": 24.832}, "sites": [["Fr", "16g", 0.125, 0.125, 0.4483], ["Co", "8a", 0.125, 0.125, 0.125], ["Cr", "8b", 0.125, 0.125, 0.625], ["S", "32h", 0.1173, 0.289, 0.9253]], "relaxed_in": "r²SCAN+rVV10", "starting_structure": "a guess, made by putting other elements into another crystal's structure, with its cell estimated from like compounds, by learned potentials and a fit to DFT's volumes"}, "ground_state": {"method": "r²SCAN+rVV10", "program": "dft", "energy_above_hull_meV_per_atom": 0, "magnetic_order": "ferrimagnetic", "kind_of_order_is_decided_in_this_method": false}, "notes_on_the_results": {"notes": ["Every transition is moved up by 1.49 eV, which makes the least direct gap 1.76 eV, as in HSE06. The band gap in HSE06 is 1.24 eV, and without phonons nothing is absorbed between the two. The spectrum's run in the DFT code moved the transitions up by 1.06 eV, and our own script moved them from there to HSE06's direct gap, keeping their dipoles and finding the change in ε₁ by the Kramers–Kronig relation.", "The transition across r²SCAN+rVV10's least direct gap, at a point near k = (0.49, 0.04, 0.08), is weak: its Kane energy 2|p|²/m is 0.07 eV, as a mean over polarisations (0.21 along a, 0.00 along b and 0.00 along c). The first transition at that point whose mean Kane energy is 1 eV or more lies 1.73 eV higher. But absorption is strong just above that gap, so the transition across the least direct gap doesn't describe the edge.", "Up to 9 eV, the mean ε₂, smoothed by 0.1 eV, has 7 peaks, of which the lowest in energy and the most prominent are 4.3 at 1.9 eV, 4.3 at 3.1 eV, 4.8 at 4.6 eV and 4.1 at 6.4 eV.", "Light of 589 nm lies above the direct gap, so the index there is the real part of a complex one, which we haven't tested and which can change fast with the wavelength. The mean index doesn't rise from 656 nm to 486, where it is 2.60 and 2.00, so it has no Abbe number.", "The mean indices, the absorption, its onsets and the efficiency are from n and k averaged over the three principal polarisations, whose permittivities are the eigenvalues of the complex tensor. The electronic permittivity is the mean of those eigenvalues in the static limit, and so needn't be the mean index squared. At 589 nm the three polarisations have indices of 2.03, 2.15 and 2.36, and coefficients 4πk/λ of 3.9, 12 and 25 per μm. Where the polarisations differ much, a real film or powder can be far from their mean, depending on its grains' size and orientation.", "Sunlight (AM1.5G) offers 38.0 mA/cm² above the band gap of 1.24 eV, of which a film 500 nm thick on a mirror, with no reflection at its front, absorbs 20.6 by direct transitions. With only the radiative loss of a perfect absorber with that gap, a film's efficiency would be 17.7%. With so indirect a gap a real film also absorbs with a phonon's help, as silicon does, and could be far more efficient. That is as uncertain as the absorption near the edge.", "The shift exceeds the gap that it corrects, so the strength of the absorption near the edge is uncertain. Where that absorption is strong, the index is uncertain too, even at long wavelengths. In a magnet one shift for all transitions is crude, and those within an ion's own shell, which colour many such crystals, are missing.", "The HSE06 gap to which the spectrum is moved is itself unsure. HSE06's band edges weren't sought beyond its k-mesh and the semilocal bands' valleys, so the gap may be narrower.", "The remaining notes are on the crystal's structure and ground state.", "The magnetic order is undecided, since the lowest states are too close to rank with confidence."]}, "run_times": {"this_property": ["HSE06 single point with band energies (16 atoms, 12 k-points, bands at 5 k-points, spin-polarised): 48 s on 32 vCPUs (Intel Xeon).", "PBEsol+U single point (16 atoms, 5 k-points, spin-polarised): 54 s on 4 vCPUs (Intel Xeon).", "PBEsol+U single point, 3 runs (16 atoms, 5 k-points, spin-polarised): 13 to 17 s each on 16 vCPUs (Intel Xeon), summing to 47 s.", "PBEsol+U search for the lowest filling of the orbitals (16 atoms, 5 k-points, spin-polarised, light settings): 5.1 min on 4 vCPUs (Intel Xeon).", "HSE06 single point with band energies, 2 runs (16 atoms, 12 k-points, spin-polarised): 20 min (bands at 9 k-points) and 24 min (bands at 5 k-points) on 32 vCPUs (Intel Xeon).", "r²SCAN+rVV10 single point with independent-particle optics, 2 runs (16 atoms, 240 k-points, spin-polarised): 3.5 min (1 k-point for the optics, 41 empty bands) and 25 min (103 empty bands, k·p interpolation between the k-points) on 16 vCPUs.", "Together these used 32 vCPU-hours.", "Of these, the runs added for an absorption spectrum (methods run: r²SCAN+rVV10) used 7.7 vCPU-hours.", "A calculation may also rest on runs that weren't added for it."]}}